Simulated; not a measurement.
{"property": "capture of carriers at a defect's level", "host": "zinc-blende AlAs", "formula": "AlAs", "space_group": "F-43m", "defect": "Cu on a site of Al", "symbol": "Cu_Al", "level": "(-1/-2)", "series": ["Capture at the levels of Cu_Al in zinc-blende AlAs", "Capture at the (-1/-2) level of Cu_Al in zinc-blende AlAs, alone and with a neighbouring defect", "Capture at the (-1/-2) level of defects on a site of Al in zinc-blende AlAs", "Capture at the (-1/-2) level of Cu on a cation's site, in several hosts"], "method": "Every value is calculated by DFT, and not measured, in our plane-wave PAW DFT code. Each is under its method's name: the screened hybrid HSE06; DD-r²SCAN, which is r²SCAN with a share of 1/ε∞ = 0.121 of unscreened exact exchange; the middle-range hybrid HISS; or plain r²SCAN, whose gap is too narrow. The cell has 216 sites, on r²SCAN's lattice, with a shifted 2×2×2 k-mesh and smooth cutoffs centred on 360 eV (HSE06 and HISS) and 450 eV (DD-r²SCAN and r²SCAN). The defect's runs and the band edges take large frozen cores for As. Each charge's start came from a search of many sites, shapes and spins in r²SCAN and HSE06. HSE06 relaxed those starts. To find two states that a downhill path joins, one charge's structure is then given the other charge and relaxed. Each method relaxed both states at those spins, and followed each along the line through the minima, with closed shells kept unpolarised. Lower electronic states were searched for at both minima's structures, and not at the other points. The points take a looser SCF tolerance than the default, which moved a test's energy by under 0.2 meV. Where the carrier leaves its orbital on the defect, the difference of the two curves is extended as a straight line. Levels have Kumagai and Oba's correction (Phys. Rev. B 89, 195205), and count from that method's own band edges. The ions beyond the cell are added, as a second vibration that a point charge displaces, to the relaxation energies, Huang–Rhys factors, light, barriers and cross-sections. Cross-sections follow Alkauskas, Yan and Van de Walle (Phys. Rev. B 90, 075202), on each method's anharmonic curves. All take HSE06's electron–phonon coupling with the bands within 26 meV of the edge, uncorrected for the cell's charge, and a point charge's Sommerfeld factor at HSE06's harmonic mean mass. That analysis is by our own code. There is no spin–orbit coupling, dispersion term, vibrational entropy or narrowing of the gap by vibrations.", "lab_check": {"result": "This kind missed most of the marks that were set before it was compared with measurements. Only its levels passed. The figures are HSE06's, mostly for Si, Ge and GaN, and no gate oxide or silicon nitride was checked.", "levels": "Passed in HSE06 and DD-r²SCAN, and missed in the other two. 55 of 57 were found, and missed by 0.13 eV on average (10% of the gap), and by up to 0.67. DD-r²SCAN's missed by 0.13, HISS's by 0.18 and r²SCAN's by 0.28. Differences within a host missed by 0.14 eV, which is 90% of their mean size, though those over 0.2 eV had the right sign in 93% of pairs. The only three in oxides (Ga₂O₃ and ZnO) were all about 0.4 eV too shallow (34 to 71% of their depth). HSE06's gaps of GaN and AlN are 8% too narrow, and the other hybrids' 5 to 16% too wide. Oxides' gaps may be further off.", "relaxation_energies": "Missed. 20 were too large by 0.17 eV on average (53% of the measured mean), as an offset and not a factor, and the other hybrids' were larger still. In GaN about 0.07 eV of that comes from how the measured ones are defined. Changes within a host were good to 28%, and those over 0.1 eV had the right sign in 96% of pairs. Ten phonon energies were 37% too low, largely as they leave out the ions beyond the cell.", "light": "Missed. All 16 energies were too low, by 0.45 eV on average (17%; DD-r²SCAN's missed by 12% and HISS's by 11%) and by up to 1.3 in ZnO, though changes over 0.2 eV within a host all had the right sign. Ten widths in GaN were within 11% on average, but their order was unreliable.", "cross_sections": "Missed badly. 30 of 44 got a value. The 16 that release under three times their relaxation energy were off by a median factor of 10, and by up to 10⁵. The other 14 were off by a median factor of about 6,000, and by up to 10¹⁰ or more, nearly all too low, as were all 7 at attractive centres.", "barriers": "Missed. The cross-sections' own had a value for only 11, which missed by 0.02 eV on average, or as much as their size. Of the 16 classical barriers on the curves, 8 were under 0.1 eV, and the rest were 0.12 to 2.3 eV. So a high barrier or a small cross-section here doesn't show that the real capture is slow."}, "known_error": "A random sample, of 69 levels of 25 defects, was repeated in HSE06 in a cell about twice as large, at one k-point. In gaps over 2 eV the levels moved by 0.3% of the gap on average, the relaxation energies by 1.5% of their mean and the barriers by 5% of theirs. In narrower gaps those were 1.3%, 7% and 27%, the last mostly in a few cases. Cross-sections typically moved under twofold, but at worst by over 10⁵ (in Ge). By the later, fuller set of those repeats, about one in nine distances between the minima, and one in seven Huang–Rhys factors, moved by 10% or more. Searching 26 crossings in all coordinates changed their barriers by about 20% of their mean, and lowered 5 by over 0.1 eV. In a small cell, VASP's HSE06 repeated 172 sums of the two relaxation energies to 0.3% of their mean in the wider gaps, and to 0.5% in the narrower. In one more it ended in another electronic state, and was 55% higher. A barrier that rests on an extended curve is rough. Searching 47 defects again, with three times the random moves, found a state that was over 0.1 eV lower at 5 of their 154 stable charges (3%), all in oxides.", "definitions": "Q is the mass-weighted distance along the straight line from the higher charge's minimum (x = 0) to the lower's (x = 1). A charge's relaxation energy is its energy at the other's structure above its own minimum. Its phonon energy is from the cell's curvature along Q about that minimum, and its Huang–Rhys factor counts the phonons in its relaxation. A barrier on the curves is the least classical energy at which the two states meet, with the carrier at its band's edge. Tunnelling or a crossing off the line can make a real activation energy far lower, and a repulsive centre's field adds to it. Marcus's is (released − λ)²/4λ, for the mean relaxation energy λ, where the two are within twofold. A capture is inverted if it releases more than the final charge's relaxation energy. Light's energies are vertical ones, between the level and that band's edge. They're given where they lie in the gap and both charges keep the carrier on the defect, and don't show that it glows. A width is at half height, for a Gaussian. It takes one vibration along the line for all those in the cell, and so is narrower than they would give wherever soft and stiff ones both take part. A cross-section is for direct capture by many phonons alone, into one final structure, and is the coefficient over √(3kT/m), with the density-of-states mass. It leaves out capture through excited or hydrogen-like states, other vibrations, Auger capture and light, so a real one can be far larger. The carrier is taken to be in its band, though many oxides trap holes by themselves. A host's atom between the sites, with an empty site beside it, has sometimes just swung aside by about 1 Å, with its bonds whole. A small v is a vacancy.", "band_gap_eV": {"HSE06": 2.08, "DD-r²SCAN": 2.35, "HISS": 2.38, "r²SCAN": 1.81}, "level_above_valence_band_eV": {"HSE06": 1.04, "DD-r²SCAN": 1.2, "HISS": 1.17, "r²SCAN": 0.95}, "distance_between_the_minima_u½Å": {"HSE06": 2.08, "DD-r²SCAN": 1.98, "HISS": 1.74, "r²SCAN": 1.86}, "longest_move_of_an_atom_Å": {"HSE06": 0.08, "DD-r²SCAN": 0.08, "HISS": 0.07, "r²SCAN": 0.07}, "part_of_each_relaxation_energy_from_ions_beyond_the_cell_eV": 0.03, "states": [{"charge": -1, "net_spin_μB": 1, "structure_in_HSE06": "One Cu lies on a 4-fold site of Al, with 4 As at 2.41 Å.", "relaxation_energy_eV": {"HSE06": 0.15, "DD-r²SCAN": 0.15, "HISS": 0.17, "r²SCAN": 0.13}, "phonon_energy_meV": {"HSE06": 16, "DD-r²SCAN": 16, "HISS": 19, "r²SCAN": 16}, "Huang_Rhys_factor": {"HSE06": 8.7, "DD-r²SCAN": 8.2, "HISS": 7.7, "r²SCAN": 7.1}}, {"charge": -2, "net_spin_μB": 0, "structure_in_HSE06": "One Cu lies on a 4-fold site of Al, with 4 As at 2.40 Å.", "relaxation_energy_eV": {"HSE06": 0.15, "DD-r²SCAN": 0.15, "HISS": 0.17, "r²SCAN": 0.14}, "phonon_energy_meV": {"HSE06": 16, "DD-r²SCAN": 16, "HISS": 20, "r²SCAN": 16}, "Huang_Rhys_factor": {"HSE06": 8.6, "DD-r²SCAN": 8.2, "HISS": 7.7, "r²SCAN": 7.1}}], "electron_capture": {"reaction": "Cu_Al(-1) + e⁻ → Cu_Al(-2)", "centre": "repulsive", "energy_released_eV": {"HSE06": 1.04, "DD-r²SCAN": 1.14, "HISS": 1.21, "r²SCAN": 0.86}, "Marcus's_barrier_eV": {"HSE06": 1.28, "DD-r²SCAN": 1.6, "HISS": 1.63, "r²SCAN": 0.97}, "emitted_light_eV": {"HSE06": 0.89, "DD-r²SCAN": 0.99, "HISS": 1.04, "r²SCAN": 0.72}, "its_width_at_0_K_eV": {"HSE06": 0.14, "DD-r²SCAN": 0.14, "HISS": 0.15, "r²SCAN": 0.13}, "absorbed_light_that_frees_the_carrier_eV": {"HSE06": 1.2, "DD-r²SCAN": 1.3, "HISS": 1.37, "r²SCAN": 0.99}, "doubts_on_the_cross_section": "In HSE06 the capture releases over three times its relaxation energy, where one vibration gives far too little, and other routes usually take over. The coupling is that of one of several orbitals of nearly the same energy, so the carrier's own may differ.", "direct_multiphonon_cross_section_at_300_K_cm²": {"HSE06": "under 1e-24", "DD-r²SCAN": "under 1e-24", "HISS": "under 1e-24", "r²SCAN": "under 1e-24"}, "in_HSE06": {"coupling_eV_per_u½Å": 0.0058, "coupling_taken_at": "Cu_Al(-2)", "Sommerfeld_factor_at_300_K": 0.018}}, "hole_capture": {"reaction": "Cu_Al(-2) + h⁺ → Cu_Al(-1)", "centre": "attractive", "energy_released_eV": {"HSE06": 1.04, "DD-r²SCAN": 1.2, "HISS": 1.17, "r²SCAN": 0.95}, "barrier_rests_on_an_extended_curve_in": "HSE06, DD-r²SCAN, HISS and r²SCAN", "Marcus's_barrier_eV": {"HSE06": 1.28, "DD-r²SCAN": 1.79, "HISS": 1.51, "r²SCAN": 1.26}, "emitted_light_eV": {"HSE06": 0.89, "DD-r²SCAN": 1.05, "HISS": 1.0, "r²SCAN": 0.82}, "its_width_at_0_K_eV": {"HSE06": 0.14, "DD-r²SCAN": 0.14, "HISS": 0.15, "r²SCAN": 0.13}, "absorbed_light_that_frees_the_carrier_eV": {"HSE06": 1.19, "DD-r²SCAN": 1.36, "HISS": 1.34, "r²SCAN": 1.09}, "doubts_on_the_cross_section": "In HSE06 the capture releases over three times its relaxation energy, where one vibration gives far too little, and other routes usually take over. An attractive centre often captures much faster through its hydrogen-like states.", "direct_multiphonon_cross_section_at_300_K_cm²": {"HSE06": "under 1e-24", "DD-r²SCAN": "under 1e-24", "HISS": "under 1e-24", "r²SCAN": "under 1e-24"}, "in_HSE06": {"coupling_eV_per_u½Å": 0.011, "coupling_taken_at": "Cu_Al(-1)", "Sommerfeld_factor_at_300_K": 16.0}}, "agreement_between_methods": {"the_level_lies": {"in the gap's lower half": "HSE06 and HISS", "in the gap's upper half": "DD-r²SCAN and r²SCAN"}, "the_lower_barrier_on_the_curves_is": {"the hole's": "HSE06 and HISS", "neither, within 0.05 eV or both too high": "DD-r²SCAN", "the electron's": "r²SCAN"}, "the_electron's_capture_is": {"inverted": "HSE06, DD-r²SCAN, HISS and r²SCAN"}, "the_hole's_capture_is": {"inverted": "HSE06, DD-r²SCAN, HISS and r²SCAN"}, "range_of_λ_among_the_hybrids_as_percent_of_its_mean": 8}, "atoms_in_HSE06": {"orbital_that_takes_the_carrier": "By Löwdin's projections at x = 0.5 and one k-point, which can make like atoms differ, it has 28% on Cu1 (mostly d), 12% on As2 (mostly p), 12% on As4 (mostly p), 10% on As1 (mostly p) and 10% on As3 (mostly p), and 5% on the half of the atoms that is furthest from the defect.", "bonds_and_near_distances_that_change_most_Å_from_-1_to_-2": ["Al3–As4 2.445 → 2.411", "Al4–As4 2.445 → 2.411", "Al1–As3 2.445 → 2.411", "Al2–As2 2.445 → 2.411", "Al6–As3 2.443 → 2.411", "Al5–As2 2.443 → 2.411"], "columns": "atom | place at x = 0, in Å from the defect's middle | move to x = 1, in Å | moments at x = 0 and 1, in μB | Bader charges likewise", "nearest_atoms": ["Cu1 | 0.00 0.00 0.00 | 0.00 0.00 0.00 | 0.33 0.00 | 0.30 0.19", "Al1 | 2.78 -0.03 -2.81 | 0.03 -0.02 0.01 | 0.01 0.00 | 2.06 2.06", "Al2 | 2.78 2.81 0.03 | 0.03 -0.01 0.02 | 0.01 0.00 | 2.06 2.06", "Al3 | -2.78 -0.03 2.81 | -0.03 -0.03 -0.01 | 0.01 0.00 | 2.06 2.06", "Al4 | -2.78 -2.81 0.03 | -0.03 0.01 0.03 | 0.01 0.00 | 2.06 2.06", "Al5 | 2.78 0.03 2.81 | 0.03 0.02 -0.01 | 0.01 0.00 | 2.06 2.06", "Al6 | 2.78 -2.82 -0.03 | 0.03 0.01 -0.02 | 0.01 0.00 | 2.06 2.06", "Al7 | 0.02 2.85 2.86 | 0.03 -0.05 -0.05 | 0.00 0.00 | 2.07 2.06", "Al8 | 0.02 -2.86 -2.85 | 0.03 0.05 0.05 | 0.00 0.00 | 2.08 2.06", "Al9 | -0.02 -2.86 2.86 | -0.04 0.05 -0.05 | 0.00 0.00 | 2.07 2.06"]}, "curves_in_HSE06": {"columns": "x | Q in u½Å | the cell's energy in eV above its own minimum, of Cu_Al(-1) | of Cu_Al(-2). Brackets mark a point that the curve leaves out, as one charge's electrons are changing their state there or before it, and a dash one that wasn't obtained.", "points": ["-4.61 | -9.61 | 2.589 | 3.687", "-3.36 | -6.99 | 1.394 | 2.277", "-2.18 | -4.55 | 0.597 | 1.241", "-1.05 | -2.20 | 0.140 | 0.524", "0.00 | 0.00 | 0.000 | 0.126", "0.25 | 0.52 | 0.008 | 0.071", "0.50 | 1.04 | 0.032 | 0.032", "0.75 | 1.56 | 0.071 | 0.008", "1.00 | 2.08 | 0.126 | 0.000", "2.05 | 4.28 | (0.354) | 0.141", "3.17 | 6.60 | – | 0.601", "4.31 | 8.97 | – | 1.399", "5.51 | 11.48 | – | 2.597"]}, "host_crystal": {"primitive_cell_Å": ["2.8394 -2.8394 0.0000", "-2.8394 0.0000 -2.8393", "2.8394 2.8394 0.0000"], "supercell_matrix": [[-3, -6, -3], [-3, 0, 3], [-3, 0, -3]], "nearest_image_Å": 17, "means_over_directions_in_r²SCAN": {"optical_permittivity": 8.26, "static_permittivity": 10.3, "mean_longitudinal_optical_phonon_meV": 49}, "masses_of_one_band_and_valley_in_HSE06": {"electron": {"density_of_states": 0.35, "harmonic_mean": 0.31}, "hole": {"density_of_states": 0.94, "harmonic_mean": 0.25}}}, "run_times": ["HSE06 relaxation and search for lower electronic states in our DFT code, 3 runs (216 atoms): 42 to 121 s each on one H100.", "HSE06 in our DFT code: both charges' relaxations, the points of both curves, and the searches for lower electronic states (216 atoms): 520 s on one H100.", "HSE06 relaxation of the perfect supercell, and band edges in the primitive cell, in our DFT code (216 atoms): 20 s on one H100.", "HSE06 electron–phonon couplings with the band edges in our DFT code (216 atoms): 284 s on one H100.", "DD-r²SCAN in our DFT code: both charges' relaxations, the points of both curves, and the searches for lower electronic states (216 atoms): 794 s on one H100.", "DD-r²SCAN relaxation of the perfect supercell, and band edges in the primitive cell, in our DFT code (216 atoms): 31 s on one H100.", "HISS in our DFT code: both charges' relaxations, the points of both curves, and the searches for lower electronic states (216 atoms): 802 s on one H100.", "HISS relaxation of the perfect supercell, and band edges in the primitive cell, in our DFT code (216 atoms): 25 s on one H100.", "r²SCAN in our DFT code: both charges' relaxations, the points of both curves, and the searches for lower electronic states (216 atoms): 3,980 s on 32 vCPUs (AMD EPYC 9755).", "r²SCAN relaxation of the perfect supercell, and band edges in the primitive cell, in our DFT code (216 atoms): 139 s on 32 vCPUs (AMD EPYC 9755)."]}